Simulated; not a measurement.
{"formula": "SrZr3O4F6", "space_group": "Fm-3m", "property": "dielectric response", "method": {"name": "r²SCAN perturbation theory, at 0 K", "program": "dft", "known_error": "In our tests against measurements, in r²SCAN, electronic permittivities under 5, in transition metals' compounds, were typically 10% off (4 crystals), and static ones under 20 were 4% off (85, mostly measured at room temperature)."}, "notes": ["The indices and the reflectance, at normal incidence, hold well below the gap and above the vibrations, and the polarisability is by Clausius and Mossotti's relation.", "Tensors have x along a and y in the plane of a and b, and a Born tensor is that of the atom at its site's listed position, with a row for each direction of the field.", "The listed frequencies are harmonic, at Γ and transverse, with each degenerate set given once. Stability away from Γ wasn't calculated.", "The remaining notes are on the crystal's structure and ground state.", "The gap in r²SCAN is typically 20 to 30% too narrow, by our tests."], "values": {"static_permittivity": 16.8, "electronic_permittivity": 3.45, "ionic_permittivity": 13.3, "refractive_index": 1.86, "principal_refractive_indices": [1.858, 1.858, 1.858], "birefringence": 0.0, "reflectance_below_the_gap": 0.09, "electronic_polarisability_Å3_per_formula_unit": 17.5, "static_permittivity_tensor": [[16.8, 0, 0], [0, 16.8, 0], [0, 0, 16.8]], "electronic_permittivity_tensor": [[3.45, 0, 0], [0, 3.45, 0], [0, 0, 3.45]], "born_charges_e": [{"site": "Sr", "mean": 2.68}, {"site": "Zr", "mean": 4.91, "tensor": [[5.38, 0, 0], [0, 4.67, 0], [0, 0, 4.67]]}, {"site": "O", "mean": -2.11, "tensor": [[-2.11, 0.11, 0.11], [0.11, -2.11, 0.11], [0.11, 0.11, -2.11]]}, {"site": "F", "mean": -1.49, "tensor": [[-0.85, 0, 0], [0, -1.82, 1.03], [0, 1.03, -1.82]]}], "infrared_active_frequencies_cm-1": [100, 204, 299, 336, 386, 497, 624], "permittivity_that_each_adds": [4.49, 4.3, 0.04, 0.45, 3.91, 0.01, 0.1], "other_optical_frequencies_cm-1": [86, 118, 148, 169, 176, 191, 221, 226, 232, 253, 307, 318, 322, 345, 356, 375, 380, 409, 422, 428, 430, 449, 545, 570, 573, 674], "highest_polar_longitudinal_frequency_cm-1": 665}, "structure": {"cell": {"a": 10.927}, "sites": [["Sr", "8c", 0.25, 0.25, 0.25], ["Zr", "24e", 0.278, 0, 0], ["O", "32f", 0.3839, 0.3839, 0.3839], ["F", "48h", 0, 0.1646, 0.1646]], "relaxed_in": "r²SCAN", "starting_structure": "a guess, made by putting other elements into another crystal's structure, and relaxing or resizing it with learned potentials"}, "ground_state": {"method": "r²SCAN", "program": "dft", "energy_above_hull_meV_per_atom": 0, "magnetic_order": "none"}, "notes_on_the_results": {"notes": ["Of the 13.3 that the ions add to the mean permittivity, 4.49 comes from the vibration at 100 cm⁻¹ (kinetic energy 77% Sr and 16% F), 4.30 from that at 204 cm⁻¹ (58% F and 39% Zr) and 3.91 from that at 386 cm⁻¹ (48% F, 28% Zr and 24% O). The polar vibrations' mean frequency, weighted by what each adds and taken over inverse squares, is 151 cm⁻¹.", "The lowest optical vibration's kinetic energy is 88% Sr, and the highest one's 88% O and 11% F.", "The structure's symmetry forbids piezoelectricity."]}, "run_times": {"this_property": ["r²SCAN DFPT Γ-point phonons, permittivity and Born charges with their ground state (28 atoms, 3×3×3 k-mesh, further k-points of its own for the field's response): 40 s on 16 vCPUs (Intel Xeon)."]}}